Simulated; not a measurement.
{"formula": "AgGaO(SeO4)", "space_group": "C2/c", "property": "relaxed structure and formation energy", "method": {"name": "r²SCAN", "program": "dft", "known_error": "On oxides and halides in our tests, it missed measured formation enthalpies by 0.07 eV per atom and volumes by 1% on average. Its competing phases and elements may have used any of our builds. Put on one zero, their energies agreed within 0.13 meV per atom in nine of ten, but about one magnetic run in fifty ended in another state."}, "notes": ["A learned potential took the relaxation's first steps, and DFT finished it. No distortion of lower symmetry was looked for, except any that an order of spins or orbitals brings, so the crystal may be unstable against one.", "The hull is built from a list of measured and predicted phases of these elements, in the same method. Most of those were relaxed by a learned potential and then loosely by DFT, which in a few left the potential's cell as it was.", "In our tests the cohesive energies of 22 transition metals missed by 0.4 eV per atom on average, and a compound carries its elements' errors in proportion.", "A label such as O1 counts that element's sites, in the structure's order.", "The formation energy is relative to fcc Ag, α-Ga, trigonal Se and O₂ molecules.", "Our list of phases has no other structure of this formula, so none was compared.", "r²SCAN puts Cu's and Ag's filled d levels too high, so such a compound's gap is typically 0.8 to 1.5 eV too narrow, and can close."], "values": {"formation_energy_eV_per_atom": -0.979, "energy_above_hull_meV_per_atom": 62, "cohesive_energy_eV_per_atom": 3.78, "band_gap_eV": 1.22, "gap_is_direct": false, "least_direct_gap_eV": 1.39, "density_g_per_cm3": 5.66, "volume_Å3_per_atom": 12.34, "magnetic_order": "none", "dimensions_of_bonding": 3, "is_polar": false, "nearest_neighbours_Å": {"Se–O": 1.65, "Ga–O": 1.81, "Ag–O": 2.35}, "neighbours": {"Ag": "7 O at 2.35 to 2.60 Å [2 more O at 3.08 Å]", "Ga": "6 O (2 at 1.81, 2 at 2.12 and 2 at 2.19 Å, the nearest two 180° apart)", "Se": "4 O (2 at 1.65 and 2 at 1.66 Å) [SeO₄ tetrahedron]", "O1": "2 Ga at 1.81 Å (141° apart) and 1 Ag at 2.35 Å", "O2": "1 Se at 1.66 Å, 1 Ga at 2.12 Å (Se–O–Ga 125°) and 2 Ag at 2.54 and 2.56 Å", "O3": "1 Se at 1.65 Å, 1 Ga at 2.19 Å (Se–O–Ga 139°) and 1 Ag at 2.60 Å"}, "shortest_distances_of_other_pairs_Å": {"Ag–Ga": 3.4, "Ga–Ga": 3.41}, "lowest_mixture_of_other_formulas": [{"formula": "AgGa(SeO4)2", "space_group": "C2/m", "share_of_atoms": 0.5, "formation_energy_eV_per_atom": -0.898, "structure_is_by_analogy": true}, {"formula": "Ag2SeO4", "space_group": "Fddd", "share_of_atoms": 0.292, "formation_energy_eV_per_atom": -0.54, "structure_is_from": "the Materials Project"}, {"formula": "Ga2O3", "space_group": "C2/m", "share_of_atoms": 0.208, "formation_energy_eV_per_atom": -2.087, "structure_is_from": "the Materials Project"}], "energy_above_that_mixture_meV_per_atom": 62}, "structure": {"cell": {"a": 6.947, "b": 9.039, "c": 6.822, "beta": 112.84}, "sites": [["Ag", "4e", 0, 0.3259, 0.25], ["Ga", "4a", 0, 0, 0], ["Se", "4e", 0, 0.6802, 0.25], ["O", "4e", 0, 0.066, 0.25], ["O", "8f", 0.1053, 0.2142, 0.6194], ["O", "8f", 0.1775, 0.4274, 0.9231]], "relaxed_in": "r²SCAN", "before_relaxation": {"source": "a calculated one from the Alexandria database", "space_group": "C2/c", "cell": {"a": 7.148, "b": 9.171, "c": 6.917, "beta": 113.14}, "sites": [["Ag", "4e", 0, 0.3248, 0.25], ["Ga", "4a", 0, 0, 0], ["Se", "4e", 0, 0.6786, 0.25], ["O", "4e", 0, 0.066, 0.25], ["O", "8f", 0.1024, 0.2153, 0.6167], ["O", "8f", 0.1778, 0.4301, 0.9216]]}}, "notes_on_the_results": {"notes": ["Through its 7 O, Ag shares edges with 2 Ag, 4 Ga and 1 Se, and corners with 4 Se. Through its 6 O, Ga shares edges with 4 Ag, and corners with 2 Ga (Ga–O–Ga 141°) and 4 Se. Through its 4 O, Se shares an edge with 1 Ag, and corners with 4 Ag and 4 Ga.", "No lower state came from starting with parallel or opposed spins.", "The band gap is indirect, from the zone-boundary point k = (0, 1, 0) to Γ. The least direct gap lies at Γ. Here k is in the reciprocal axes of the conventional cell."]}, "run_times": {"relaxation_and_ground_state": ["The learned potential PET-MAD, first guess at the structure, which DFT may not use (16 atoms): 14 s on 4 vCPUs (AMD EPYC).", "r²SCAN single point, 3 runs (16 atoms): from 7 s (36 k-points, light settings) to 15 s (36 k-points, spin-polarised, light settings) on 4 vCPUs (AMD EPYC), summing to 35 s.", "r²SCAN single point (16 atoms, 192 k-points): 10 s on 16 vCPUs (AMD EPYC).", "r²SCAN relaxation (16 atoms, 45 k-points, 7 steps): 7 s on 16 vCPUs (AMD EPYC).", "r²SCAN single point with band energies (16 atoms, 45 k-points, bands at 116 k-points): 11 s on 16 vCPUs (AMD EPYC).", "r²SCAN single point with band energies, 2 runs (16 atoms, 45 k-points): 10 s (bands at 10 k-points) and 11 s (bands at 20 k-points) on 4 vCPUs (AMD EPYC).", "Together these used 12 vCPU-minutes."]}}